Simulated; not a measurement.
{"formula": "Pb3SnTe4", "space_group": "P4/mmm", "property": "band gap under pressure", "method": {"name": "r²SCAN+rVV10, from cells of slightly less and more volume with the shape and atoms relaxed, at 0 K", "program": "dft", "known_error": "In our tests of r²SCAN on nine mostly stiff crystals without moments, the gap's dE/d ln V was on average 1.0 eV from the measured one and its dE/dP 7 meV per GPa, though a soft crystal's error per GPa can be many times that."}, "notes": ["The remaining notes are on the crystal's structure and ground state.", "Without spin–orbit coupling, the gap in r²SCAN+rVV10 of a compound of Pb, Bi or Po can be far wider than the real one, as it is in PbTe and Bi₂Te₃.", "With spin–orbit coupling a gap in r²SCAN+rVV10 is usually too narrow, so it needn't be nearer the real one than the gap without."], "caution": "Some of these results are doubtful; see the notes after them.", "values": {"gap_slope_with_pressure_meV_per_GPa": -55.8, "gap_slope_with_log_volume_eV": 2.53, "least_direct_gap_slope_with_log_volume_eV": 2.53, "hydrostatic_bulk_modulus_GPa": 45.4}, "structure": {"cell": {"a": 4.563, "c": 12.904}, "sites": [["Pb", "1a", 0, 0, 0], ["Pb", "2h", 0.5, 0.5, 0.2508], ["Sn", "1b", 0, 0, 0.5], ["Te", "1c", 0.5, 0.5, 0], ["Te", "1d", 0.5, 0.5, 0.5], ["Te", "2g", 0, 0, 0.2534]], "relaxed_in": "r²SCAN+rVV10", "starting_structure": "a calculated one from the Materials Project"}, "ground_state": {"method": "r²SCAN+rVV10", "program": "dft", "energy_above_hull_meV_per_atom": 5, "band_gap_eV": 0.51, "band_gap_with_spin_orbit_eV": 0.0, "magnetic_order": "none"}, "notes_on_the_results": {"notes": ["With 2% less and more volume (steps of 0.02 in ln V), and the shape and atoms relaxed, the pressure changes by +0.95 and −0.87 GPa, which is a bulk modulus of 45.4 GPa. Each 1% of volume changes a by 0.33% and c by 0.34%.", "The r²SCAN+rVV10 gap changes by −52 meV when squeezed and by +49 meV when stretched, so dE/d ln V is 2.53 eV and dE/dP is −55.8 meV per GPa.", "The gap stays direct, so the least direct gap has nearly the same slope.", "Spin–orbit coupling closes the gap in r²SCAN+rVV10, so these values, which leave it out, may be far off."]}, "run_times": {"this_property": ["r²SCAN+rVV10 relaxation in a fixed cell, 5 runs (8 atoms, 128 k-points): from 5 s to 7 s (both of those: 3 steps) on 16 vCPUs (AMD EPYC), summing to 31 s.", "r²SCAN+rVV10 single point with band energies, 3 runs (8 atoms, 100 k-points, bands at 30 k-points): 13 to 14 s each on 4 vCPUs (AMD EPYC), summing to 40 s.", "Together these used 11 vCPU-minutes."]}}